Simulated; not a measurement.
{"formula": "BaSi2TeO8", "space_group": "C2/m", "property": "spin–orbit splittings at the band edges", "method": {"name": "r²SCAN with spin–orbit coupling", "program": "dft", "known_error": "In our tests on 11 semiconductors with no atom heavier than tellurium, r²SCAN's split-off energies were typically 5% under the measured ones (in Carrier and Wei, arXiv:cond-mat/0403409), while its gaps are usually too narrow, and its spin splittings have had only one test against measurement (Sakano et al., arXiv:1205.3005)."}, "notes": ["The bands, and so the gap, were made self-consistent with spin–orbit coupling, with no atom moved.", "The crystal has an inversion, which with time reversal keeps every level twofold, so no band's spins are split.", "Coordinates of k are in the reciprocal axes of the conventional cell.", "The remaining notes are on the crystal's structure and ground state.", "The gap in r²SCAN is typically 20 to 30% too narrow, by our tests."], "values": {"r²SCAN_gap_without_the_coupling_eV": 3.38, "r²SCAN_gap_with_the_coupling_eV": 3.39, "valence_top_at": "zone-boundary point k = (1, 0, 0)", "conduction_bottom_at": "Γ", "valence_spin_splitting_meV": 0, "valence_spin_splitting_coefficient_α_eV_Å": 0, "conduction_spin_splitting_meV": 0, "conduction_spin_splitting_coefficient_α_eV_Å": 0}, "structure": {"cell": {"a": 8.085, "b": 5.261, "c": 7.992, "beta": 93.94}, "sites": [["Ba", "2a", 0, 0, 0], ["Si", "4i", 0.3669, 0, 0.7025], ["Te", "2c", 0, 0, 0.5], ["O", "4i", 0.2318, 0, 0.5405], ["O", "4i", 0.3119, 0, 0.8867], ["O", "8j", 0.0153, 0.2472, 0.3259]], "relaxed_in": "r²SCAN", "starting_structure": "a calculated one from the Alexandria database"}, "ground_state": {"method": "r²SCAN", "program": "dft", "energy_above_hull_meV_per_atom": 68, "magnetic_order": "none"}, "notes_on_the_results": {"notes": ["Without the coupling, neither edge is a threefold level that lies clear of the other bands, so no split-off energy is given."]}, "run_times": {"this_property": ["r²SCAN+SOC single point with band energies (12 atoms, 63 k-points, with a search for the band edges over many further k-points): 13 s on 16 vCPUs (AMD EPYC)."]}}